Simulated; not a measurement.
{"formula": "Pb(OH)I", "space_group": "Pnma", "property": "point defect", "of": {"defect": "N on O's site"}, "method": {"name": "HSE06 supercell at one k-point, with the atoms held where r²SCAN left them after a search in PBEsol, and corrected for its size", "program": "VASP 6.6.1, with our DFT code for the band gap and the permittivities, and pydefect 0.10.1 for the correction", "known_error": "Only two deep acceptors' levels were checked, which were 0.06 and 0.13 eV deeper than measured; it binds localised holes less deeply than our study in r²SCAN, by up to 2 eV in the widest gaps."}, "notes": ["Charges from +3 to −3 were calculated, in a supercell of 64 atoms whose images lie 11.6 Å apart. There, at one mean-value k-point, away from Γ, VASP relaxed 24 defect structures with PBEsol, and then, with r²SCAN, the best at each charge that the defect held. A relaxation stops, often at its first step in the second functional, once it is predicted to gain under 4 meV more in the first or 8 meV in the second, and that gain is counted. One that runs out of steps may have up to 50 meV left. The size correction (after Kumagai and Oba) uses a static permittivity of 16 to 40 by axis.", "Only the nearest neighbours are listed, so longer bonds may be left out.", "In such a compound of Pb, HSE06's gap may be too wide as well as too narrow, and the levels' depths err with it.", "The remaining notes are on the crystal's structure and ground state.", "The gap in r²SCAN is typically 20 to 30% too narrow, by our tests.", "With spin–orbit coupling a gap in r²SCAN is usually too narrow, so it needn't be nearer the real one than the gap without."], "caution": "Some of these results are doubtful; see the notes after them.", "structure": {"cell": {"a": 7.915, "b": 4.233, "c": 10.557}, "sites": [["Pb", "4c", 0.1803, 0.25, 0.0794], ["O", "4c", 0.3858, 0.25, 0.4656], ["H", "4c", 0.3146, 0.25, 0.3911], ["I", "4c", 0.4483, 0.25, 0.8189]], "relaxed_in": "r²SCAN", "starting_structure": "a measured one from the Crystallography Open Database"}, "values": {"host_band_gap_eV": 3.68, "stable_charges": [2, 1, -1], "transition_levels": [{"charges": "+2/+1", "above_valence_band_eV": 0.65, "below_conduction_band_eV": 3.03}, {"charges": "+1/-1", "above_valence_band_eV": 0.93, "below_conduction_band_eV": 2.75}]}, "ground_state": {"method": "r²SCAN", "program": "our DFT code", "energy_above_hull_meV_per_atom": 0, "magnetic_order": "none"}, "notes_on_the_results": {"notes": ["VASP then ran HSE06 on five of the defect's structures and on the perfect cell, with the atoms held. Those are the states that were stable in r²SCAN or might become so, and the hybrid hasn't tested any other charge. The valence-band top is the perfect cell's highest level, moved by r²SCAN's step from its k-point to the true top, and the gap of 3.7 eV is HSE06's by our DFT code. These values leave out spin–orbit coupling, which narrows the ground state's gap by 0.61 eV.", "As the Fermi level rises through the gap, the defect's charge goes from +2 to +1, then −1. (+2/+1) lies 0.65 eV above the valence-band top and 3.03 eV below the conduction-band bottom. (+1/−1) lies 0.93 eV above the valence-band top and 2.75 eV below the conduction-band bottom. It takes more than one electron at once (negative U), and there the charge 0 lies 0.26 eV higher.", "Counting from the valence-band top, the study from r²SCAN's energies, in the same gap, has (+2/+1) at 0.68 eV; (+1/0) at 0.74 eV; (0/−1) at 0.89 eV. That study's energy at a charge of 0 isn't plain r²SCAN's, whose self-interaction tends to spread a carrier. The trapped hole's energy is taken from its orbital, as calculated in the same structure without that carrier.", "At a charge of −1, it has 1 H at 1.02 Å, where O had 1 H at 0.97 Å. At a charge of +1, it has 1 H at 1.03 Å, where O had 1 H at 0.97 Å, and lies 1.5 Å off the site, and one H atom has moved 2.1 Å off its site. At a charge of +2, with one unpaired electron and 56% of the atoms' spin on one N, it has 1 H at 1.04 Å, where O had 1 H at 0.97 Å, and lies 1.7 Å off the site, and one H atom has moved 2.3 Å off its site.", "At a charge of +2, HSE06 leaves a force of 1.0 eV/Å, net of any in the perfect cell, on an atom, so that state might gain up to some tenths of an eV by relaxing. With self-interaction taken out, the study in r²SCAN traps a hole 0.89 eV from the valence-band top, at a charge of 0. Methods can differ by half an eV or more on such a carrier, even on one structure."]}, "run_times": {"this_property": ["Our DFT code, r²SCAN single point, 2 runs (16 atoms): 9 s (36 k-points) and 16 s (120 k-points) on 4 vCPUs (AMD EPYC).", "Our DFT code, HSE06 single point with band energies (16 atoms, 20 k-points, bands at 7 k-points): 76 s on 16 vCPUs (Intel Xeon).", "Our DFT code, r²SCAN single point with band energies (16 atoms, 72 k-points, bands at 4 k-points): 9 s on 4 vCPUs (AMD EPYC).", "Our DFT code, r²SCAN DFPT Γ-point phonons, permittivity and Born charges with their ground state (16 atoms, 36 k-points, further k-points of its own for the field's response): 45 s on 16 vCPUs (AMD EPYC).", "Our DFT code, r²SCAN DFPT Γ-point phonons with their ground state (16 atoms, 120 k-points): 45 s on 16 vCPUs (AMD EPYC).", "pydefect, finite-size charge corrections, 44 runs: 2 to 6 s each on 4 vCPUs (AMD EPYC), summing to 1.9 min.", "Its runs, timed or not, include those on the perfect crystal, and the semilocal search for the defect's structures."]}}